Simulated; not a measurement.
{"formula": "Ti2VTe4", "space_group": "Cm", "property": "magnetocrystalline anisotropy and orbital moments", "method": {"name": "r²SCAN with spin–orbit coupling, by second variation with a local stand-in for r²SCAN's exchange–correlation kernel in the spins' response", "program": "dft", "known_error": "Our tests hardly cover such a crystal, and so don't give its error."}, "notes": ["These values belong to the calculated collinear order, which may well not be the real one, and another order would have others.", "Orbital moments are means over a site's atoms, within atomic spheres, in second variation, and positive where parallel to the atom's spin.", "The finest k-mesh has 960 points, with 192 empty bands and a smearing of 0.1 eV.", "The anisotropy is for 0 K, and includes the dipolar energy. We haven't tested the orbital moments against measurements.", "The remaining notes are on the crystal's structure and ground state.", "r²SCAN can choose the wrong magnetic order, or give one to a crystal that really has none."], "caution": "Some of these results are doubtful; see the notes after them.", "values": {"anisotropy_constant_MJ_per_m3": 0.14, "anisotropy_energy_meV_per_magnetic_atom": 0.08, "easy_axis": "[0.57 1 0.34]", "hard_axis": "[023]", "direction_is_clear_of_the_known_error": null, "orbital_moments_μB": {"spins along [0.57 1 0.34]": {"Ti1": -0.009, "Ti2": -0.037, "V": -0.006, "Te1": 0.002}, "spins along [−0.20 1 −0.40]": {"Ti1": -0.021, "Ti2": -0.017, "V": -0.003, "Te1": 0.003}}}, "structure": {"cell": {"a": 14.439, "b": 3.96, "c": 7.018, "beta": 118.48}, "sites": [["Ti", "2a", 0, 0, 0], ["Ti", "2a", 0.2417, 0, 0.2805], ["V", "2a", 0.496, 0, 0.5645], ["Te", "2a", 0.1318, 0, 0.8289], ["Te", "2a", 0.3627, 0, 0.7421], ["Te", "2a", 0.612, 0, 0.323], ["Te", "2a", 0.8785, 0, 0.2499]], "relaxed_in": "r²SCAN", "starting_structure": "a calculated one from the Materials Project"}, "ground_state": {"method": "r²SCAN", "program": "dft", "energy_above_hull_meV_per_atom": 28, "magnetic_order": "antiferromagnetic", "kind_of_order_is_decided_in_this_method": false}, "notes_on_the_results": {"notes": ["In the calculated order, spins are opposed in all of the Ti2–V pairs at 3.24 Å and in all of the Ti2–Ti2 pairs at 3.96 Å. An element's sites are numbered as they come in the structure. The real crystal's pattern can be another.", "These values may be far off, even in sign, since it is an insulator whose Ti has 0 of one spin's d orbitals, and none of the other's, over 80% full.", "Spin–orbit coupling is added to the collinear state by second variation. In r²SCAN the spin moments within atomic spheres are Ti1 ±0.47, Ti2 ±1.00, V ±2.33 μB. The magnetic atoms are taken to be those of Ti2 and V.", "The easiest direction comes out as [0.57 1 0.34]. Spins along [−0.20 1 −0.40] cost 0.080 meV per magnetic atom more, and along [023], the hardest, 0.163. The barrier between the first two is K = 0.145 MJ/m³, to within about 0.002 from the k-points and their smearing. In our tests on insulators semilocal functionals have missed by as much as this K, so which direction is easiest is in some doubt. The order has less symmetry than the crystal, and this is for the domain whose spins are reversed by the shortest step along [110] and kept by that along [1 −1 0].", "In meV per magnetic atom, the energy along [−0.20 1 −0.40] less that along [0.57 1 0.34] is made of +0.077 from spin–orbit coupling in second variation and +0.002 from the dipolar fields of every atom's moment, an anion's too (without a sample's shape). Half the change in each element's spin–orbit energy is Ti +0.005, V +0.009, Te +0.061. That splits what two elements cause together equally between them, and would add up to the first part if second order were exact.", "The DFT code's own check of how the spins respond is poor here, so second variation may be far off a self-consistent result.", "The remaining notes are on the crystal's structure and ground state.", "The crystal lies 28 meV per atom above another structure of this formula, one from the Materials Project in space group C2/m.", "The magnetic order is undecided, since the lowest states are too close to rank with confidence.", "In its magnetic order, a distortion strains the crystal by up to 0.4% and shifts atoms by up to 0.02 Å, which is averaged out in the structure that is given.", "Calculated moments can open a gap as narrow as this crystal's in one that is really a metal, as r²SCAN's do in TaSe₂, though a real gap may also be wider."]}, "run_times": {"this_property": ["r²SCAN single point with force-theorem magnetic anisotropy, 2 runs (14 atoms, 120 k-points, spin-polarised): 4.6 min and 29 min (960-point k-mesh for the non-self-consistent bands) on 16 vCPUs.", "pymatgen, Ewald sums of magnetic dipoles: 1 s on 4 vCPUs (Intel Xeon).", "Together these used 9.0 vCPU-hours."]}}